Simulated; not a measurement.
{"series": "Binding of C₁₀H₈N₂, to give M(III) with 1 × 2,2′-bipyridine, at a net charge of +3", "what_changes": "the element M", "about": "These values are gathered from the members' own records, and the series may have further members that aren't given here. A pair of members is compared in the methods that have both. The methods disagree on it if two put it in opposite orders, each by more than any stated margin, and it's otherwise too close to tell if one is within that margin. Signs are counted likewise. A percentage is null where the mean size is within the margin. Agreement between methods doesn't show that they're right.", "quantities": [{"quantity": "log₁₀ K of binding, with 12 outer waters", "methods_and_checks": ["Single points in def2-TZVPD and SMD water, with any CCSD(T) in a local approximation (DLPNO) and near its basis limit, on B3LYP-D4's structures and vibrations of the lowest forms that a learned potential proposed, at 25 °C. Any CCSD(T) has ωB97M-V's outer waters. All methods share their arrangements, which scatter by about 6 kJ/mol a solute, so small differences between members may be chance. Against 553 binding constants that were measured, or follow from measured constants, ωB97M-V's values with 12 outer waters were 2.5 powers of ten off on average (50% of their mean size), with a mean error of +1.8. The other methods' average misses were: PBE0-D3(BJ) 3.3, r²SCAN-D4 2.9, CCSD(T) 2.5 (on 131). Between like-charged cases that differ only in the ion or the ligand, the 2741 changes were off by 67% of their measured mean size, and 92% of the 1754 of a power of ten or more had the right sign. Within one oxidation state, the 2708 changes were off by 67% of their measured mean size, and 92% of the 1736 of a power of ten or more had the right sign. The check of ωB97M-V, whose marks were 2 powers of ten, 50% and 85%, was missed."], "members": [{"member": "Ga", "note": "[Ga(H₂O)₆]³⁺ + C₁₀H₈N₂ ⇌ [Ga(C₁₀H₈N₂)(H₂O)₄]³⁺ + 2 H₂O.", "ωB97M-V": 8.1, "PBE0-D3(BJ)": 10.5, "r²SCAN-D4": 8.0}, {"member": "Ru", "note": "[Ru(H₂O)₆]³⁺ + C₁₀H₈N₂ ⇌ [Ru(C₁₀H₈N₂)(H₂O)₄]³⁺ + 2 H₂O.", "ωB97M-V": 17.4, "PBE0-D3(BJ)": 20.6, "r²SCAN-D4": 20.9}, {"member": "In", "note": "[In(H₂O)₆]³⁺ + C₁₀H₈N₂ ⇌ [In(C₁₀H₈N₂)(H₂O)₄]³⁺ + 2 H₂O.", "ωB97M-V": 7.8, "PBE0-D3(BJ)": 9.5, "r²SCAN-D4": 7.8}], "agreement": {"margin": 0.5, "all methods": {"on_each_member's_sign": {"agree": 3, "disagree": 0}, "on_each_pair's_order": {"agree": 2, "disagree": 0, "too_close_to_tell": 1}}, "PBE0-D3(BJ) against ωB97M-V": {"on_each_member's_sign": {"agree": 3, "disagree": 0}, "on_each_pair's_order": {"agree": 2, "disagree": 0, "too_close_to_tell": 1}, "mean_difference": 2.43, "mean_absolute_difference_as_percent_of_the_mean_size": 21.9, "mean_absolute_difference_in_changes_between_members_as_percent_of_their_mean_size": 15.6}, "r²SCAN-D4 against ωB97M-V": {"on_each_member's_sign": {"agree": 3, "disagree": 0}, "on_each_pair's_order": {"agree": 2, "disagree": 0, "too_close_to_tell": 1}, "mean_difference": 1.13, "mean_absolute_difference_as_percent_of_the_mean_size": 10.8, "mean_absolute_difference_in_changes_between_members_as_percent_of_their_mean_size": 37.5}}}, {"quantity": "log₁₀ K of binding, with no outer waters", "methods_and_checks": ["Single points in def2-TZVPD and SMD water, with any CCSD(T) in a local approximation (DLPNO) and near its basis limit, on B3LYP-D4's structures and vibrations of the lowest forms that a learned potential proposed, at 25 °C. Each species' form was chosen by ωB97M-V, allowing for outer waters, and so needn't be its lowest without them, or in another method. Against 553 binding constants that were measured, or follow from measured constants, ωB97M-V's values with no outer waters were 9.3 powers of ten off on average (185% of their mean size), with a mean error of +9.3. The other methods' average misses were: PBE0-D3(BJ) 10.0, r²SCAN-D4 10.1, LC-ωPBE-D3(BJ) 10.4, CCSD(T) 9.1 (on 188). Between like-charged cases that differ only in the ion or the ligand, the 2741 changes were off by 121% of their measured mean size, and 93% of the 1754 of a power of ten or more had the right sign. Within one oxidation state, the 2708 changes were off by 120% of their measured mean size, and 93% of the 1736 of a power of ten or more had the right sign. The check of ωB97M-V, whose marks were 2 powers of ten, 50% and 85%, was missed."], "members": [{"member": "Ga", "note": "[Ga(H₂O)₆]³⁺ + C₁₀H₈N₂ ⇌ [Ga(C₁₀H₈N₂)(H₂O)₄]³⁺ + 2 H₂O.", "ωB97M-V": 13.7, "PBE0-D3(BJ)": 15.5, "r²SCAN-D4": 14.1, "LC-ωPBE-D3(BJ)": 16.4}, {"member": "Ru", "note": "[Ru(H₂O)₆]³⁺ + C₁₀H₈N₂ ⇌ [Ru(C₁₀H₈N₂)(H₂O)₄]³⁺ + 2 H₂O.", "ωB97M-V": 25.7, "PBE0-D3(BJ)": 29.4, "r²SCAN-D4": 29.7, "LC-ωPBE-D3(BJ)": 28.6}, {"member": "In", "note": "[In(H₂O)₆]³⁺ + C₁₀H₈N₂ ⇌ [In(C₁₀H₈N₂)(H₂O)₄]³⁺ + 2 H₂O.", "ωB97M-V": 12.0, "PBE0-D3(BJ)": 13.8, "r²SCAN-D4": 12.4, "LC-ωPBE-D3(BJ)": 14.4}], "agreement": {"margin": 0.5, "all methods": {"on_each_member's_sign": {"agree": 3, "disagree": 0}, "on_each_pair's_order": {"agree": 3, "disagree": 0}}, "PBE0-D3(BJ) against ωB97M-V": {"on_each_member's_sign": {"agree": 3, "disagree": 0}, "on_each_pair's_order": {"agree": 3, "disagree": 0}, "mean_difference": 2.43, "mean_absolute_difference_as_percent_of_the_mean_size": 14.2, "mean_absolute_difference_in_changes_between_members_as_percent_of_their_mean_size": 13.9}, "r²SCAN-D4 against ωB97M-V": {"on_each_member's_sign": {"agree": 3, "disagree": 0}, "on_each_pair's_order": {"agree": 3, "disagree": 0}, "mean_difference": 1.6, "mean_absolute_difference_as_percent_of_the_mean_size": 9.3, "mean_absolute_difference_in_changes_between_members_as_percent_of_their_mean_size": 26.3}, "LC-ωPBE-D3(BJ) against ωB97M-V": {"on_each_member's_sign": {"agree": 3, "disagree": 0}, "on_each_pair's_order": {"agree": 3, "disagree": 0}, "mean_difference": 2.67, "mean_absolute_difference_as_percent_of_the_mean_size": 15.6, "mean_absolute_difference_in_changes_between_members_as_percent_of_their_mean_size": 3.6}}}, {"quantity": "the product's shortest bond from the centre to that ligand, in Å", "methods_and_checks": ["B3LYP-D4 in C-PCM water, with no outer waters. Each species' form was chosen by ωB97M-V, allowing for outer waters, and so needn't be its lowest without them, or in another method."], "members": [{"member": "Ga", "note": "In [Ga(C₁₀H₈N₂)(H₂O)₄]³⁺.", "B3LYP-D4": 2.019}, {"member": "Ru", "note": "In [Ru(C₁₀H₈N₂)(H₂O)₄]³⁺.", "B3LYP-D4": 2.016}, {"member": "In", "note": "In [In(C₁₀H₈N₂)(H₂O)₄]³⁺.", "B3LYP-D4": 2.215}]}]}